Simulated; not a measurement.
{"material": "amorphous Ge₂₂In₁₄Te₆₄", "family": "selector and phase-change alloys", "design": {"base": "Te", "second": "Ge", "second_percent": 22, "third": "In", "third_percent": 14, "fourth": null, "fourth_percent": 0}, "nominal_atomic_percent": {"Ge": 22.0, "In": 14.0, "Te": 64.0}, "method": "A learned potential (a NEP) cooled 6 melts of about 100 atoms (starting temperature 1200 K) at 0.7 K/ps, under 0.3 GPa, and another, PET-MAD, annealed them. r²SCAN+rVV10 then relaxed each glass's atoms and volume at 0 K. The melts were cooled under a load, which was chosen to bring six trial glasses near their measured densities. So fast a quench leaves more disorder than a real glass has, and the composition may really crystallise or unmix. VASP then calculated the cells in r²SCAN+rVV10 at one k-point, without spin. A cell counts as relaxed if no force is over 0.15 eV/Å. A learned potential proposes how the ions follow a strain or a field, and directions in which it slides are pinned. That can leave one cell's modulus a fifth too high. The moduli are Voigt's averages, an upper bound. Neighbours are counted within 0.4 Å of the sum of their covalent radii but not across four-membered rings, and their means are over the atoms. The mean bond length averages each kind of bond's median. The formation energy is from the elements' crystals and molecules, whose runs had their own cutoff and k-meshes, with no correction. The electrons' responses are plain r²SCAN's. The spectrum is of independent electrons on a finer mesh, with the empty bands raised by HSE06's shift. Tauc's line is fitted where α is 100,000 to 400,000 per cm. The index is at 1550 nm, from that spectrum alone. The index leaves out the defects' absorption, below the Tauc gap or under 0.25 eV in r²SCAN. A nearly gapless cell's index can be a fifth from the others'.", "check_against_measurements": {"summary": "Against measurements on chalcogenide films and glasses, this method's mean error, and its root-mean-square error in a change, were: density 3% low and 4% (32 cases, and 1 with no value); Young's modulus 14% low and 20% (32 cases); index 7% high and 11% (18 cases); dielectric constant κ 4% high and 24% (8 cases, and 2 with no value); Tauc gap 22% low and 29% (27 cases). Over amorphous materials of all sorts, they were 1% high and 2% for 50 bond lengths, and 1% high and 13% for 53 coordination numbers. Between like materials the Tauc gap did no better than predicting no change. There were too few cases to judge dielectric constant κ. No formation energy or thermal conductivity was compared.", "properties": {"density": {"bar": "met", "least_change_taken_as_resolved": "10%"}, "Young's modulus": {"bar": "missed, with an error in a change of 20%, against a bar of 13% and 44% for predicting no change", "least_change_taken_as_resolved": "22%"}, "refractive index": {"bar": "missed, with an error in a change of 11%, against a bar of 3.5% and 22% for predicting no change", "least_change_taken_as_resolved": "13%"}, "mean bond length": {"bar": "missed, with an error in a change of 2.7% among films, against a bar of 2% and 22% for predicting no change", "least_change_taken_as_resolved": "4%"}, "mean coordination number": {"bar": "missed, with an error in a change of 13% (15% among films), against a bar of 10% and 69% for predicting no change", "least_change_taken_as_resolved": "17%"}}, "failed": {"Tauc gap, between like materials": "an error in a change of 29%, against a bar of 9% and 24% for predicting no change"}}, "remarks": ["Tauc's line is fitted to the cells' mean r²SCAN spectrum of independent electrons, raised by that much, where α is 100,000 to 400,000 cm⁻¹."], "density_g_per_cm3": {"mean": 5.595, "standard_error": 0.033, "cells": 6}, "youngs_modulus_gpa": {"mean": 24.379, "standard_error": 0.891, "cells": 6}, "refractive_index": {"mean": 4.27, "standard_error": 0.012, "cells": 4}, "static_dielectric_constant": {"mean": 27.011, "standard_error": 0.654, "cells": 3}, "tauc_gap_ev": {"mean": 0.651, "standard_error": 0.032, "cells": 4}, "mean_coordination": {"mean": 2.953, "standard_error": 0.027, "cells": 6}, "mean_bond_length_angstrom": {"mean": 2.773, "standard_error": 0.008, "cells": 6}, "formation_energy_ev_per_atom": {"mean": -0.073, "standard_error": 0.002, "cells": 6}, "reuss_lower_bound_on_youngs_modulus_gpa": 22.937, "neighbours": {"Ge": {"Ge": {"number": 0.242, "median_distance_angstrom": 2.562}, "Te": {"number": 3.235, "median_distance_angstrom": 2.694}}, "In": {"Ge": {"number": 0.024, "median_distance_angstrom": 2.763}, "Te": {"number": 4.143, "median_distance_angstrom": 2.858}}, "Te": {"Ge": {"number": 1.112, "median_distance_angstrom": 2.694}, "In": {"number": 0.906, "median_distance_angstrom": 2.858}, "Te": {"number": 0.484, "median_distance_angstrom": 2.852}}}, "spectrum": {"note": "Near and below the gap it includes the defect states that so fast a quench leaves.", "photon_energy_ev": [0.2, 0.7, 1.2, 1.7, 2.2, 2.7, 3.2, 3.7], "epsilon_2": [0.0, 1.353, 6.764, 11.824, 14.107, 14.192, 14.312, 13.562]}, "notes_on_the_results": {"remarks": ["Cell 1 gave no response to a field. Its gap in r²SCAN is under 0.25 eV, which is too narrow for a finite field.", "HSE06's highest filled and lowest empty levels at Γ, which may be a defect's, lie 0.28, 0.86, 0.75, 0.87 eV apart in the cells. It puts the six levels on each side of the gap 0.31 eV further apart, on average, than r²SCAN does.", "The cells' own indices are 4.306, 4.277, 4.266, 4.241, and those cells' mean density is 5.631 g/cm³.", "These cells' mean spectrum absorbs at the index's wavelength (α is about 20,000 cm⁻¹), so that figure is the real part."]}, "run_times": ["melt and quench on a learned NEP in LAMMPS, and an anneal on PET-MAD-S 1.6, 6 runs (100 atoms): 1,011 to 1,235 s each on 4 vCPUs (AMD EPYC).", "r²SCAN+rVV10 relaxation in VASP, 6 runs (100 atoms): 503 to 1,126 s each on 16 vCPUs (AMD EPYC).", "r²SCAN response to a field in VASP, with no result: 118 s on 16 vCPUs (AMD EPYC).", "r²SCAN+rVV10 elastic constants in VASP, 6 runs (100 atoms): 908 to 2,248 s each on 16 vCPUs (AMD EPYC, Intel Xeon).", "HSE06 levels in VASP, 4 runs (100 atoms): 185 to 364 s each on 16 vCPUs (AMD EPYC).", "r²SCAN optical spectrum in VASP, 4 runs (100 atoms): 579 to 743 s each on 16 vCPUs (AMD EPYC, Intel Xeon).", "r²SCAN response to a field in VASP, 3 runs (100 atoms): 2,655 to 4,815 s each on 16 vCPUs (AMD EPYC).", "r²SCAN+rVV10 force constants in VASP, 3 runs (100 atoms): 787 to 1,090 s each on 16 vCPUs (AMD EPYC)."]}